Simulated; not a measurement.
{"formula": "MgOsO4", "space_group": "Cmmm", "property": "orbital make-up of the electronic states", "method": {"name": "r²SCAN, with Löwdin's projections of the states", "program": "our DFT code", "known_error": "In our tests on 61 crystals, our DFT code and VASP agreed within 0.05 eV on a centre and 1 point on a share nine times in ten, but another choice of orbitals often changes a share by 10 to 60% of itself, and typically moves a centre by 0.1 eV, or by 0.3 for an early metal's d and 0.7 for a metal's p."}, "notes": ["Our DFT code projects the states on free atoms' orbitals, made orthogonal by Löwdin's method, and our own script averages over energy, so counts and shares are approximate.", "A shell's centre is the mean energy of the middle 80% of its filled states, over all its element's atoms, and its marks are the means around their 10% and 90% points. Its count includes its share of the bonds, so a formally empty shell has one too.", "What a shell has below the lowest energy that is counted, as in the 2s bands of N, O and F, is left out, so its count can be short.", "Energies are from the valence-band top, and states are counted down to −12 eV. A shell may have gaps between its marks, so its centre is a mean and needn't be a level. Weight in a distant band can pull a mark far out, and the centre too.", "The shares of the highest filled and the lowest empty state are means over any states that are degenerate with them. Those within 0.3 eV can differ, since a flatter band nearby can outweigh that state.", "The rest of the states lies in shells that aren't named, such as most elements' outer s, or in no orbital, as between the atoms. Most metals' empty p shells aren't projected on, so their neighbours' counts and shares take in part of that weight.", "These states are calculated without spin–orbit coupling, which would split Os 5d."], "caution": "The crystal's structure or ground state is in some doubt; see the notes after the results.", "structure": {"cell": {"a": 6.386, "b": 6.496, "c": 3.132}, "sites": [["Mg", "2a", 0, 0, 0], ["Os", "2c", 0.5, 0, 0.5], ["O", "4h", 0.2194, 0, 0.5], ["O", "4i", 0, 0.3112, 0]], "relaxed_in": "r²SCAN", "starting_structure": "a calculated one, made by putting other elements into a structure from the Materials Project or the Crystallography Open Database and relaxing it with the learned potential PET-OMat"}, "values": {"filled_shells": {"Os 5d": {"electrons_per_atom": 5.1, "centre_eV": -4.93, "lower_mark_eV": -7.6, "upper_mark_eV": -0.4}, "O 2p": {"electrons_per_atom": 4.9, "centre_eV": -4.22, "lower_mark_eV": -7.2, "upper_mark_eV": -2.0}}, "shares_within_0.3_eV_of_the_valence_band_top_percent": {"Os 5d": 62, "O 2p": 35, "the rest": 4}, "shares_within_0.3_eV_of_the_conduction_band_bottom_percent": {"Os 5d": 54, "O 2p": 43, "the rest": 3}, "shares_of_the_highest_filled_state_percent": {"Os 5d": 59, "O 2p": 38, "the rest": 3}, "shares_of_the_lowest_empty_state_percent": {"Os 5d": 56, "O 2p": 39, "the rest": 5}}, "ground_state": {"method": "r²SCAN", "program": "our DFT code", "energy_above_hull_meV_per_atom": 5, "magnetic_order": "none"}, "notes_on_the_results": {"notes": ["The remaining notes are on the crystal's structure and ground state.", "In r²SCAN, a gap as narrow as this crystal's is often half the real one, or less."]}, "run_times": {"this_property": ["Our DFT code, r²SCAN single point with density of states (6 atoms, 441 k-points, 2,592-point k-mesh for the density of states): 22 s on 4 vCPUs (Intel Xeon)."]}}